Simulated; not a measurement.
{"formula": "ZrSi2", "space_group": "Cmcm", "property": "the elastic constants, and the bulk, shear and Young's moduli", "method": {"name": "small strains, starting from the crystal as relaxed in LDA", "program": "our DFT code", "run_in": "LDA", "as_run": ["Our DFT code strained the relaxed crystal, in LDA."], "in_general": "The cell is strained slightly along each independent direction, its atoms are relaxed, and the elastic constants are read from the stresses, in the ground state's own method and magnetic order. The moduli are Hill's means for a dense polycrystal at 0 K. They say how a perfect crystal gives at first, and nothing of when it yields or breaks. Our DFT code, VASP or ABINIT gives the forces and stresses, and our own scripts fit the constants to them. Outside our DFT code they also relax the atoms, and they correct VASP's stress for its cutoff."}, "notes": ["Our DFT code strained the relaxed crystal, in LDA."], "values": {"bulk_modulus_in_GPa": 141, "shear_modulus_in_GPa": 106, "Young's_modulus_in_GPa": 255}, "structure": {"cell": {"a": 3.649, "b": 14.495, "c": 3.634}, "sites": [["Zr", "4c", 0, 0.1048, 0.25], ["Si", "4c", 0, 0.4462, 0.25], ["Si", "4c", 0, 0.7498, 0.25]], "relaxed_in": "LDA", "starting_structure": "a measured one from the Crystallography Open Database"}, "notes_on_the_results": {"notes": ["Elastic constants in GPa (atoms relaxed under strains of about 2%, x along a and y in the plane of a and b): C₁₁ = 261, C₁₂ = 87.1, C₁₃ = 101, C₂₂ = 202, C₂₃ = 74.4, C₃₃ = 306, C₄₄ = 119, C₅₅ = 140, C₆₆ = 121.", "A polycrystal, by Hill's mean: bulk modulus 141 GPa, shear modulus 106 GPa, Young's modulus 255 GPa, Poisson's ratio 0.20."]}, "run_times": {"this_calculation": ["Our DFT code, LDA relaxation in a fixed cell for the elastic constants, 6 runs (6 atoms, 19×19×19 k-mesh): from 42 s (4 steps) to 2.2 min (6 steps) on 16 vCPUs, summing to 7.9 min."]}}